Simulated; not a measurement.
{"material": "amorphous Hf₇₁Zr₂₂Al₇ oxide", "family": "amorphous high-κ oxides", "design": {"base": "Hf", "second": "Al", "second_percent": 7, "third": "Zr", "third_percent": 22, "fourth": null, "fourth_percent": 0, "nitrogen": 0}, "nominal_atomic_percent": {"Al": 2.36, "Hf": 23.95, "O": 66.27, "Zr": 7.42}, "method": "One cell of this glass, which learned potentials quenched from the melt and DFT then relaxed. One cell's values scatter about the glass's. Springs kept the hot anions from pairing. So fast a quench leaves more disorder than a real glass has, and the composition may really crystallise or unmix. VASP then calculated the cells in r²SCAN+rVV10 at one k-point, without spin. A cell counts as relaxed if no force is over 0.15 eV/Å. A learned potential proposes how the ions follow a strain or a field, and directions in which it slides are pinned. That can leave one cell's modulus a fifth too high. The moduli are Voigt's averages, an upper bound. Neighbours are counted within 1.32 times the cation's usual distance to its three nearest anions, and their means are over the cations. The mean bond length averages each kind of bond's median. The formation energy is from the elements' crystals and molecules, whose runs had their own cutoff and k-meshes, with no correction. The electrons' responses are plain r²SCAN's. The spectrum is of independent electrons on a finer mesh, with the empty bands raised by HSE06's shift. Tauc's line is fitted where α is 30,000 to 200,000 per cm, and no gap is given where it ends well below the cells' lowest transitions. The index is at 633 nm, from ε∞ in a finite field, with that spectrum's dispersion.", "check_against_measurements": {"summary": "Against measurements on dense films and bulk glasses of oxides and oxynitrides, this method's mean error, and its root-mean-square error in a change, were: density 1% low and 5% (45 cases); Young's modulus 18% low and 21% (29 cases); index 1% high and 3% (34 cases); dielectric constant κ 3% low and 37% (76 cases); Tauc gap 13% low and 23% (31 cases, and 1 with no value). Over amorphous materials of all sorts, they were 1% high and 2% for 50 bond lengths, and 1% high and 13% for 53 coordination numbers. No formation energy or thermal conductivity was compared.", "properties": {"density": {"bar": "met", "least_change_taken_as_resolved": "12%"}, "Young's modulus": {"bar": "missed, with an error in a change of 21% (23% among films), against a bar of 11% and 64% for predicting no change", "least_change_taken_as_resolved": "26%"}, "refractive index": {"bar": "missed, with an error in a change of 4.1% among films, against a bar of 3.5% and 19% for predicting no change", "least_change_taken_as_resolved": "7%"}, "dielectric constant κ": {"bar": "missed, with an error in a change of 37% (45% among films), against a bar of 15% and 90% for predicting no change", "least_change_taken_as_resolved": "57%"}, "Tauc gap": {"bar": "missed, with an error in a change of 23%, against a bar of 9% and 39% for predicting no change", "least_change_taken_as_resolved": "26%"}, "mean bond length": {"bar": "missed, with an error in a change of 2.7% among films, against a bar of 2% and 22% for predicting no change", "least_change_taken_as_resolved": "4%"}, "mean coordination number": {"bar": "missed, with an error in a change of 13% (15% among films), against a bar of 10% and 69% for predicting no change", "least_change_taken_as_resolved": "17%"}}}, "atoms_in_the_cell": {"Al": 2, "Hf": 24, "O": 67, "Zr": 8}, "density_g_per_cm3": 8.242, "youngs_modulus_gpa": 121.364, "mean_coordination": 6.265, "mean_bond_length_angstrom": 2.101, "formation_energy_ev_per_atom": -3.675, "static_dielectric_constant": 19.264, "refractive_index": 2.102, "tauc_gap_ev": 5.325, "bulk_modulus_gpa": 122.342, "shear_modulus_gpa": 45.466, "electronic_dielectric_constant": 4.287, "hse06_gap_between_levels_at_gamma_ev": 5.213, "failures": [], "structure_from_the_learned_potential": {"cubic_cell_side_angstrom": 10.762, "positions_angstrom": {"Al": [[5.422, 2.617, 3.074], [2.837, 3.776, 1.842]], "Hf": [[7.3, 8.875, 3.779], [2.794, 5.914, 9.574], [1.302, 8.44, 10.719], [6.957, 5.254, 5.068], [4.096, 6.978, 6.862], [4.366, 0.117, 5.355], [9.102, 8.677, 9.004], [4.209, 3.664, 5.399], [8.126, 2.548, 10.177], [5.519, 2.176, 8.002], [9.581, 5.827, 2.59], [1.831, 2.718, 7.4], [10.672, 4.716, 9.819], [10.003, 9.728, 1.911], [0.156, 2.43, 1.452], [1.842, 9.231, 7.171], [6.895, 0.463, 1.381], [6.666, 5.881, 8.646], [5.488, 9.452, 8.45], [8.05, 0.077, 6.74], [3.441, 1.12, 10.609], [8.746, 2.275, 3.626], [5.18, 3.934, 0.024], [7.03, 7.152, 0.934]], "O": [[2.481, 7.349, 7.993], [6.31, 7.11, 4.14], [0.795, 6.538, 9.993], [8.826, 2.459, 1.539], [9.881, 8.78, 0.052], [3.117, 7.387, 5.103], [5.178, 6.961, 1.768], [5.972, 0.439, 6.706], [10.537, 4.712, 1.021], [2.518, 4.4, 6.235], [10.578, 2.492, 7.736], [9.72, 7.315, 7.792], [5.428, 8.536, 10.157], [6.835, 1.663, 3.118], [1.382, 3.505, 2.757], [4.923, 5.656, 5.579], [2.418, 10.194, 4.95], [9.266, 1.171, 5.449], [4.899, 0.466, 9.151], [0.106, 0.371, 0.633], [6.517, 9.123, 1.677], [9.564, 10.51, 8.052], [5.89, 7.509, 7.551], [6.063, 5.699, 10.577], [9.884, 4.049, 3.545], [7.811, 1.939, 7.983], [7.826, 7.214, 9.755], [5.807, 3.512, 6.524], [1.109, 0.372, 6.977], [0.662, 8.281, 5.908], [1.639, 4.271, 8.864], [8.216, 9.267, 5.486], [4.414, 2.993, 1.732], [6.478, 2.447, 0.56], [0.811, 8.294, 1.91], [4.335, 1.894, 4.276], [3.936, 9.323, 6.998], [1.233, 2.467, 5.332], [4.47, 5.595, 8.44], [0.883, 9.42, 8.963], [8.749, 7.911, 2.368], [8.039, 0.556, 10.497], [3.327, 8.265, 2.804], [3.067, 7.501, 0.028], [7.412, 9.544, 8.253], [5.747, 4.177, 3.798], [3.72, 1.997, 6.788], [0.081, 9.716, 3.798], [7.856, 5.536, 1.77], [4.164, 2.811, 9.501], [7.774, 5.411, 6.935], [8.341, 10.526, 2.748], [10.294, 2.578, 10.199], [0.53, 6.415, 4.021], [8.056, 3.477, 5.176], [8.662, 6.283, 4.506], [5.574, 9.871, 4.25], [6.496, 3.704, 9.132], [2.717, 9.993, 0.219], [2.142, 2.339, 0.806], [10.509, 4.84, 6.242], [3.291, 4.852, 0.484], [8.876, 4.416, 9.026], [10.572, 1.398, 3.18], [2.035, 1.369, 9.054], [3.194, 4.823, 3.577], [4.856, 0.253, 1.176]], "Zr": [[1.137, 4.404, 4.528], [9.992, 6.754, 5.947], [0.505, 0.594, 5.003], [4.364, 8.901, 1.089], [1.602, 8.323, 3.901], [8.94, 3.52, 7.031], [4.375, 6.581, 3.579], [0.15, 0.764, 9.189]]}}, "structure_relaxed_by_dft": {"cubic_cell_side_angstrom": 10.734, "positions_angstrom": {"Al": [[5.381, 2.593, 3.029], [2.808, 3.777, 1.824]], "Hf": [[7.293, 8.841, 3.782], [2.777, 5.913, 9.546], [1.293, 8.436, 10.706], [6.932, 5.216, 5.028], [4.098, 6.932, 6.849], [4.35, 0.12, 5.358], [9.119, 8.658, 8.986], [4.197, 3.641, 5.369], [8.091, 2.54, 10.162], [5.51, 2.169, 7.976], [9.562, 5.813, 2.576], [1.847, 2.723, 7.396], [10.625, 4.721, 9.766], [9.987, 9.737, 1.93], [0.138, 2.451, 1.456], [1.836, 9.185, 7.155], [6.871, 0.465, 1.383], [6.699, 5.863, 8.631], [5.493, 9.425, 8.429], [8.035, 0.069, 6.736], [3.441, 1.14, 10.594], [8.707, 2.227, 3.611], [5.155, 3.946, 0.012], [7.023, 7.155, 0.93]], "O": [[2.472, 7.324, 7.971], [6.289, 7.095, 4.127], [0.783, 6.536, 9.977], [8.778, 2.429, 1.524], [9.85, 8.778, 0.076], [3.113, 7.368, 5.104], [5.159, 6.938, 1.753], [5.963, 0.421, 6.706], [10.516, 4.708, 1.005], [2.531, 4.409, 6.233], [10.568, 2.498, 7.718], [9.706, 7.261, 7.793], [5.445, 8.515, 10.142], [6.798, 1.657, 3.117], [1.383, 3.478, 2.763], [4.919, 5.629, 5.55], [2.413, 10.152, 4.948], [9.248, 1.169, 5.447], [4.904, 0.473, 9.147], [0.103, 0.387, 0.622], [6.498, 9.105, 1.698], [9.545, 10.496, 8.032], [5.89, 7.478, 7.543], [6.081, 5.691, 10.552], [9.857, 4.001, 3.488], [7.789, 1.934, 7.949], [7.841, 7.201, 9.743], [5.809, 3.497, 6.485], [1.106, 0.357, 6.967], [0.646, 8.244, 5.9], [1.631, 4.273, 8.844], [8.226, 9.21, 5.492], [4.36, 2.955, 1.693], [6.447, 2.461, 0.582], [0.807, 8.279, 1.92], [4.312, 1.869, 4.247], [3.93, 9.302, 6.996], [1.255, 2.47, 5.33], [4.469, 5.571, 8.439], [0.849, 9.374, 8.933], [8.725, 7.905, 2.363], [7.985, 0.549, 10.451], [3.326, 8.261, 2.805], [3.058, 7.495, 0.027], [7.418, 9.495, 8.225], [5.709, 4.154, 3.754], [3.723, 1.978, 6.755], [0.072, 9.684, 3.815], [7.827, 5.523, 1.782], [4.141, 2.816, 9.452], [7.764, 5.403, 6.881], [8.315, 10.523, 2.769], [10.241, 2.598, 10.165], [0.511, 6.392, 4.007], [8.032, 3.448, 5.143], [8.631, 6.24, 4.461], [5.583, 9.855, 4.266], [6.472, 3.69, 9.109], [2.709, 9.985, 0.201], [2.1, 2.369, 0.764], [10.47, 4.822, 6.207], [3.287, 4.86, 0.487], [8.815, 4.431, 8.985], [10.549, 1.363, 3.156], [2.045, 1.356, 9.022], [3.175, 4.806, 3.57], [4.834, 0.262, 1.2]], "Zr": [[1.138, 4.399, 4.522], [9.929, 6.744, 5.927], [0.518, 0.598, 4.998], [4.347, 8.879, 1.091], [1.592, 8.297, 3.901], [8.915, 3.507, 6.995], [4.363, 6.563, 3.558], [0.16, 0.776, 9.167]]}}, "run_times": ["melt and quench on the learned potential PET-MAD-S 1.6 (with VASP's single points, to correct its pressure), 6 runs (98 to 103 atoms): 4,079 to 8,638 s each on 4 vCPUs (AMD EPYC, Intel Xeon).", "r²SCAN+rVV10 relaxation in VASP, 6 runs (98 to 103 atoms): 354 to 826 s each on 16 vCPUs (AMD EPYC).", "r²SCAN response to a field in VASP, 4 runs (98 to 103 atoms): 934 to 2,095 s each on 16 vCPUs (AMD EPYC, Intel Xeon).", "r²SCAN+rVV10 force constants in VASP, 4 runs (98 to 103 atoms): 515 to 872 s each on 16 vCPUs (AMD EPYC).", "r²SCAN+rVV10 elastic constants in VASP, 6 runs (98 to 103 atoms): 835 to 2,017 s each on 16 vCPUs (AMD EPYC, Intel Xeon).", "HSE06 levels in VASP, 4 runs (98 to 103 atoms): 267 to 418 s each on 16 vCPUs (AMD EPYC).", "r²SCAN optical spectrum in VASP, 4 runs (98 to 103 atoms): 553 to 922 s each on 16 vCPUs (AMD EPYC, Intel Xeon)."]}